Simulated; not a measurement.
{"formula": "Cu2Zn0.5Co0.5GeS4", "space_group": "I-42m", "property": "random alloy", "of": {"alloy": "Cu2Zn1-xCoxGeS4", "x": 0.5}, "method": {"name": "r²SCAN on a special quasirandom cell of 128 atoms, at 0 K and without the entropy of mixing; the gap is HSE06's without spin–orbit coupling, from that cell's highest filled level to its lowest empty one", "program": "The DFT code, and icet 4.0 for the arrangement", "known_error": "We have no test on such alloys, and in our tests on seven alloys with a gap and no moments, whose interaction parameters were between 0 and 0.25 eV, those lay 0.03 eV from measured or fitted values on average, usually above."}, "notes": ["In our tests two codes' mixing energies differed by up to 1.3 meV per atom, which here would be 0.04 eV in the interaction parameter.", "Without a U, r²SCAN's gap in a compound with moments on an open d shell can be several times too narrow, or missing.", "r²SCAN can choose the wrong magnetic order for an end member, or give one to a crystal that really has none.", "The distances are means over each shared site's 4 nearest atoms."], "structure": {"cell": {"a": 5.261, "c": 10.581}, "sites": [["Cu", "4d", 0, 0.5, 0.25], [{"Zn": 0.5, "Co": 0.5}, "2a", 0, 0, 0], ["Ge", "2b", 0, 0, 0.5], ["S", "8i", 0.2451, 0.2451, 0.3738]], "relaxed_in": "r²SCAN", "starting_structure": "one between the relaxed Cu2ZnGeS4 and Cu2CoGeS4, both begun in the structure of Cu2ZnGeS4, which is a calculated one from the Materials Project"}, "values": {"band_gap_eV": null, "mixing_energy_meV_per_atom": 0.1, "interaction_parameter_eV_per_shared_site": 0.004, "formation_energy_eV_per_atom": -0.509, "net_spin_moment_μB_per_atom": 0.0, "mean_sizes_of_spin_moments_in_atomic_spheres_μB": {"Co": 2.25}, "density_g_per_cm3": 4.42, "volume_Å3_per_atom": 18.3, "volume_above_vegards_law_percent": -0.1, "mean_nearest_neighbour_distances_Å": {"Zn–S": 2.35, "Co–S": 2.29}}, "ground_state": {"method": "r²SCAN", "program": "dft", "energy_above_hull_meV_per_atom": 2}, "notes_on_the_results": {"notes": ["Its gap in HSE06 has no value. The magnetic cell is over our size limit for HSE06, of about 1370 valence electrons.", "The cell's spins were started in the antiferromagnetic order that was found for Cu2CoGeS4. No other start was tried, so a lower state may exist, and a real alloy's spins may be disordered. The mixing energy is taken from each end member's own lowest state, which for Cu2ZnGeS4 has no moments.", "The structure is the supercell's average, in Cu2ZnGeS4's symmetry, and the atoms lie up to 0.04 Å from its sites. A learned potential took the relaxation's first steps, and DFT finished it.", "The formation energy is relative to fcc Cu, ferromagnetic fcc Co (lower in r²SCAN than its usual form), hcp Zn, diamond Ge and orthorhombic S₈."]}, "run_times": {"this_property": ["r²SCAN single point, 3 runs (8 atoms): from 7 s (245 k-points) to 20 s (75 k-points, spin-polarised) on 4 vCPUs (Intel Xeon), summing to 35 s.", "r²SCAN relaxation (8 atoms, 147 k-points, 4 steps): 9 s on 4 vCPUs (Intel Xeon 6975P-C).", "r²SCAN single point with band energies, 2 runs (8 atoms, 147 k-points): 4 s (bands at 3 k-points) and 18 s (bands at 90 k-points) on 4 vCPUs (Intel Xeon 6975P-C).", "The learned potential PET-OMat, first guess at the structure, which DFT may not use (8 atoms): 9 s on 4 vCPUs (AMD EPYC).", "r²SCAN single point, 8 runs: from 7 s (8 atoms, 75 k-points, light settings) to 45 s (16 atoms, 64 k-points, spin-polarised, light settings) on 4 vCPUs (Intel Xeon), summing to 3.2 min.", "r²SCAN single point, 3 runs (spin-polarised): from 7 s (16 atoms, 64 k-points, light settings) to 11 min (128 atoms, 3×3×3 k-mesh) on 16 vCPUs, summing to 12 min.", "r²SCAN relaxation (8 atoms, 147 k-points, spin-polarised, 5 steps): 49 s on 4 vCPUs (Intel Xeon).", "r²SCAN relaxation (128 atoms, 8 k-points, spin-polarised, 4 steps): 2.9 min on 16 vCPUs (AMD EPYC).", "r²SCAN single point with band energies, 7 runs (spin-polarised): from 17 s (16 atoms, 144 k-points, bands at 32 k-points) to 68 min (128 atoms, 3×3×3 k-mesh, bands at 61 k-points) on 16 vCPUs, summing to 2.1 h.", "The learned potential PET-OMat, relaxations of the shaken end members, with the choice of their supercell (128 atoms): 44 s on 4 vCPUs (AMD EPYC).", "icet and the learned potential PET-OMat, search for a special quasirandom structure, and its relaxation to start DFT from (128 atoms): 36 s on 4 vCPUs (Intel Xeon).", "Together these used 38 vCPU-hours.", "Its runs, timed or not, include those on its pure end members."]}}